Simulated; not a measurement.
{"formula": "PdClF2", "space_group": "P1", "property": "relaxed structure and formation energy", "method": {"name": "r²SCAN", "program": "dft", "known_error": "On oxides and halides in our tests, it missed measured formation enthalpies by 0.07 eV per atom and volumes by 1% on average. Its competing phases and elements may have used any of our builds. Put on one zero, their energies agreed within 0.13 meV per atom in nine of ten, but about one magnetic run in fifty ended in another state."}, "notes": ["A learned potential took the relaxation's first steps, and DFT finished it. No distortion of lower symmetry was looked for, except any that an order of spins or orbitals brings, so the crystal may be unstable against one.", "The hull is built from a list of measured and predicted phases of these elements, in the same method. Most of those were relaxed by a learned potential and then loosely by DFT, which in a few left the potential's cell as it was.", "In our tests the cohesive energies of 22 transition metals missed by 0.4 eV per atom on average, and a compound carries its elements' errors in proportion.", "A label such as Pd1 counts that element's sites, in the structure's order.", "The formation energy is relative to fcc Pd (ferromagnetic in r²SCAN, unlike the real metal; the moments lower that metal by about 10 meV per Pd atom), Cl₂ molecules and F₂ molecules.", "Its gap is called direct or indirect in the zone of the magnetic cell, which is twice as large as the crystal's primitive cell and folds its bands.", "r²SCAN can choose the wrong magnetic order, or give one to a crystal that really has none."], "caution": "Some of these results are doubtful; see the notes after them.", "values": {"formation_energy_eV_per_atom": -1.141, "energy_above_hull_meV_per_atom": 47, "cohesive_energy_eV_per_atom": 2.93, "band_gap_eV": 0.47, "gap_is_direct": false, "least_direct_gap_eV": 0.55, "density_g_per_cm3": 4.79, "volume_Å3_per_atom": 15.6, "magnetic_order": "antiferromagnetic", "kind_of_order_is_decided_in_this_method": true, "net_moment_μB_per_formula_unit": 0.0, "dimensions_of_bonding": 3, "is_polar": true, "nearest_neighbours_Å": {"Pd–F": 1.95, "Pd–Cl": 2.27}, "neighbours": {"Pd1": "4 F at 1.95 to 2.02 Å and 2 Cl at 2.27 and 2.28 Å [PdF₄Cl₂ octahedron, angles 85 to 94°]", "Pd2": "4 F at 2.14 to 2.18 Å and 2 Cl at 2.38 and 2.39 Å [PdF₄Cl₂ octahedron, angles 83 to 98°]", "Cl1 and Cl2": "2 Pd at 2.27 to 2.39 Å (127 to 128° apart)", "F1, F2, F3 and F4": "2 Pd at 1.95 to 2.18 Å (136 to 142° apart)"}, "shortest_distances_of_other_pairs_Å": {"Pd–Pd": 3.81}, "lowest_mixture_of_other_formulas": [{"formula": "PdF3", "space_group": "R-3", "share_of_atoms": 0.667, "formation_energy_eV_per_atom": -1.483, "structure_is_from": "our own calculations"}, {"formula": "PdCl3", "space_group": "C2/c", "share_of_atoms": 0.333, "formation_energy_eV_per_atom": -0.596, "structure_is_by_analogy": true}], "energy_above_that_mixture_meV_per_atom": 47}, "structure": {"cell": {"a": 5.288, "b": 5.351, "c": 5.823, "alpha": 93.37, "beta": 115.13, "gamma": 117.94}, "sites": [["Pd", "1a", 0, 0, 0], ["Pd", "1a", 0.038, 0.5289, 0.5005], ["Cl", "1a", 0.5003, 0.4462, 0.2379], ["Cl", "1a", 0.8041, 0.2353, 0.735], ["F", "1a", 0.147, 0.905, 0.7676], ["F", "1a", 0.1492, 0.7806, 0.2391], ["F", "1a", 0.5356, 0.6351, 0.768], ["F", "1a", 0.8763, 0.1131, 0.2408]], "relaxed_in": "r²SCAN", "before_relaxation": {"source": "a calculated one from the Alexandria database", "space_group": "Cc", "cell": {"a": 9.421, "b": 5.633, "c": 5.934, "beta": 122.49}, "sites": [["Pd", "4a", 0, 0.237, 0], ["Cl", "4a", 0.0808, 0.404, 0.7305], ["F", "4a", 0.2523, 0.1435, 0.256], ["F", "4a", 0.4425, 0.4351, 0.756]]}}, "notes_on_the_results": {"notes": ["The crystal's relaxation began in space group Cc with 8 atoms in the primitive cell, and didn't keep that symmetry.", "Through its 2 Cl and 4 F, each Pd shares corners with 6 Pd (Pd–F/Cl–Pd 127 to 142°).", "No other structure of this formula was found to lie lower.", "Without a U, the gap in r²SCAN of a compound with moments on an open d shell can be several times too narrow."]}, "run_times": {"relaxation_and_ground_state": ["The learned potential PET-MAD, first guess at the structure, which DFT may not use (8 atoms): 12 s on 4 vCPUs (Intel Xeon).", "r²SCAN single point, 7 runs (8 atoms): from 16 s (144 k-points, light settings) to 33 s (180 k-points, spin-polarised, light settings) on 4 vCPUs (Intel Xeon), summing to 3.0 min.", "r²SCAN single point, 14 runs (spin-polarised): from 6 s (16 atoms, 72 k-points, light settings) to 92 s (16 atoms, 400 k-points) on 16 vCPUs, summing to 7.0 min.", "r²SCAN relaxation, 4 runs (spin-polarised): from 19 s (8 atoms, 144 k-points, 7 steps) to 2.6 min (16 atoms, 168 k-points, 10 steps) on 16 vCPUs (Intel Xeon), summing to 5.7 min.", "r²SCAN single point (8 atoms, 144 k-points, spin-polarised, light settings): 3.5 min on 4 vCPUs (Intel Xeon).", "r²SCAN single point with band energies, 3 runs (16 atoms, 400 k-points, spin-polarised): from 84 s (bands at 30 k-points) to 2.7 min (bands at 274 k-points) on 16 vCPUs (Intel Xeon), summing to 5.9 min.", "Together these used 5.4 vCPU-hours."]}}